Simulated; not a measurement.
{"formula": "V5Mo4Ni", "space_group": "P4/mmm", "property": "orbital make-up of the electronic states", "method": {"name": "r²SCAN, with Löwdin's projections of the states", "program": "our DFT code", "known_error": "In our tests on 61 crystals, our DFT code and VASP agreed within 0.05 eV on a centre and 1 point on a share nine times in ten, but another choice of orbitals often changes a share by 10 to 60% of itself, and typically moves a centre by 0.1 eV, or by 0.3 for an early metal's d and 0.7 for a metal's p."}, "notes": ["Our DFT code projects the states on free atoms' orbitals, made orthogonal by Löwdin's method, and our own script averages over energy, so counts and shares are approximate.", "A shell's centre is the mean energy of the middle 80% of its filled states, over all its element's atoms, and its marks are the means around their 10% and 90% points. Its count includes its share of the bonds, so a formally empty shell has one too.", "Energies are from the Fermi level, and states are counted down to −12 eV, or −17 for V 3d and Mo 4d. A shell may have gaps between its marks, so its centre is a mean and needn't be a level. Weight in a distant band can pull a mark far out, and the centre too.", "Densities of states are of both spins, and are converged to about 5%, except beside narrow peaks and in dips. Those at the Fermi level are averaged over about 0.1 eV, so beside a steep edge they take in its tail.", "The rest of the states lies in shells that aren't named, such as most elements' outer s, or in no orbital, as between the atoms. Most metals' empty p shells aren't projected on, so their neighbours' counts and shares take in part of that weight.", "The remaining notes are on the crystal's structure and ground state.", "r²SCAN can give a metal moments that are too large, or that the real one lacks, and can choose the wrong order."], "caution": "The crystal's structure or ground state is in some doubt; see the notes after the results.", "values": {"filled_shells": {"V 3d": {"electrons_per_atom": 3.9, "centre_eV": -1.78, "lower_mark_eV": -3.7, "upper_mark_eV": -0.4}, "Mo 4d": {"electrons_per_atom": 5.4, "centre_eV": -2.26, "lower_mark_eV": -3.9, "upper_mark_eV": -0.7}, "Ni 3d": {"electrons_per_atom": 8.7, "centre_eV": -2.42, "lower_mark_eV": -3.7, "upper_mark_eV": -0.9}}, "states_at_the_fermi_level_per_eV_per_atom": 0.73, "mean_states_per_eV_per_atom_in_ranges_from_the_fermi_level": {"−1.5 to 0 eV": 1.27, "−0.3 to 0 eV": 0.9, "0 to 0.3 eV": 0.69, "0 to 1.5 eV": 0.8}, "shares_at_the_fermi_level_percent": {"V 3d": 49, "Mo 4d": 25, "Ni 3d": 10, "the rest": 16}, "states_at_the_fermi_level_per_eV_per_atom_of_its_element": {"V 3d": 0.73, "Mo 4d": 0.46, "Ni 3d": 0.7}}, "structure": {"cell": {"a": 3.053, "c": 14.92}, "sites": [["V", "1a", 0, 0, 0], ["V", "2g", 0, 0, 0.2058], ["V", "2g", 0, 0, 0.4062], ["Mo", "2h", 0.5, 0.5, 0.1023], ["Mo", "2h", 0.5, 0.5, 0.3082], ["Ni", "1d", 0.5, 0.5, 0.5]], "relaxed_in": "r²SCAN", "starting_structure": "a calculated one from the Alexandria database"}, "ground_state": {"method": "r²SCAN", "program": "our DFT code", "energy_above_hull_meV_per_atom": 47, "magnetic_order": "ferromagnetic", "kind_of_order_is_decided_in_this_method": false}, "notes_on_the_results": {"notes": ["Within 1.5 eV of the Fermi level the density of states, per eV and atom and averaged over about 0.1 eV, is highest (1.54) at −0.65 eV. Within 1.5 eV of the Fermi level it is lowest (0.67) at +0.15 eV.", "The remaining notes are on the crystal's structure and ground state.", "The magnetic order is undecided, since the lowest states are too close to rank with confidence."]}, "run_times": {"this_property": ["Our DFT code, r²SCAN single point with density of states (10 atoms, 432 k-points, 2,205-point k-mesh for the density of states, spin-polarised): 46 s on 16 vCPUs (AMD EPYC)."]}}